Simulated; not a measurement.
{"formula": "AgAlP2S6", "space_group": "C2", "property": "relaxed structure and formation energy", "method": {"name": "r²SCAN+rVV10", "program": "dft", "known_error": "On layered crystals in our tests, it missed measured formation enthalpies by 0.08 eV per atom and volumes by 1.9% on average. Its competing phases and elements may have used any of our builds. Put on one zero, their energies agreed within 0.13 meV per atom in nine of ten, but about one magnetic run in fifty ended in another state."}, "notes": ["A learned potential took the relaxation's first steps, and DFT finished it. No distortion of lower symmetry was looked for, except any that an order of spins or orbitals brings, so the crystal may be unstable against one.", "The hull is built from a list of measured and predicted phases of these elements, in the same method. Most of those were relaxed by a learned potential and then loosely by DFT, which in a few left the potential's cell as it was.", "In our tests the cohesive energies of 22 transition metals missed by 0.4 eV per atom on average, and a compound carries its elements' errors in proportion.", "A label such as S1 counts that element's sites, in the structure's order.", "Through its 6 S, Ag shares edges with 3 Al, and corners with 6 P. Through its 6 S, Al shares edges with 3 Ag, and corners with 6 P. Through its 3 S, P shares corners with 3 Ag and 3 Al.", "The formation energy is relative to fcc Ag, fcc Al, black P (measured enthalpies usually start from red P or else from white P, which lies higher) and orthorhombic S₈.", "r²SCAN+rVV10 puts Cu's and Ag's filled d levels too high, so such a compound's gap is typically 0.6 to 1.1 eV too narrow, and can close."], "values": {"formation_energy_eV_per_atom": -0.535, "energy_above_hull_meV_per_atom": 0, "cohesive_energy_eV_per_atom": 3.78, "band_gap_eV": 2.16, "gap_is_direct": false, "least_direct_gap_eV": 2.49, "density_g_per_cm3": 3.18, "volume_Å3_per_atom": 20.31, "magnetic_order": "none", "dimensions_of_bonding": 2, "is_polar": true, "nearest_neighbours_Å": {"P–S": 2.04, "Al–S": 2.45, "Ag–S": 2.73}, "neighbours": {"Ag": "6 S (2 at 2.73, 2 at 2.74 and 2 at 2.75 Å) [AgS₆ octahedron]", "Al": "6 S (2 at 2.45 and 4 at 2.46 Å) [AlS₆ octahedron, angles 81 to 103°]", "P": "3 S at 2.04 Å and 1 P at 2.20 Å", "S1": "1 P at 2.04 Å, 1 Al at 2.46 Å and 1 Ag at 2.75 Å", "S2": "1 P at 2.04 Å, 1 Al at 2.45 Å and 1 Ag at 2.73 Å", "S3": "1 P at 2.04 Å, 1 Al at 2.46 Å and 1 Ag at 2.74 Å"}, "shortest_distances_of_other_pairs_Å": {"Ag–Al": 3.47}, "lowest_mixture_of_other_formulas": [{"formula": "Al4(P2S6)3", "space_group": "C2", "share_of_atoms": 0.7, "formation_energy_eV_per_atom": -0.632, "structure_is_from": "the Materials Project"}, {"formula": "Ag2PS3", "space_group": "P2_12_12_1", "share_of_atoms": 0.3, "formation_energy_eV_per_atom": -0.262, "structure_is_from": "the Materials Project"}], "energy_above_that_mixture_meV_per_atom": -14}, "structure": {"cell": {"a": 6.016, "b": 10.429, "c": 6.762, "beta": 106.75}, "sites": [["Ag", "2a", 0, 0, 0], ["Al", "2a", 0, 0.666, 0], ["P", "4c", 0.0554, 0.3334, 0.1697], ["S", "4c", 0.2134, 0.506, 0.2516], ["S", "4c", 0.2265, 0.6803, 0.7514], ["S", "4c", 0.2549, 0.8131, 0.249]], "relaxed_in": "r²SCAN+rVV10", "before_relaxation": {"source": "a calculated one, made by putting other elements into a structure from the Materials Project or the Crystallography Open Database and relaxing it with the learned potential PET-OMat", "space_group": "C2", "cell": {"a": 6.066, "b": 10.52, "c": 7.395, "beta": 105.61}, "sites": [["Ag", "2a", 0, 0, 0], ["Al", "2a", 0, 0.6642, 0], ["P", "4c", 0.0501, 0.3312, 0.1552], ["S", "4c", 0.2043, 0.504, 0.2299], ["S", "4c", 0.2311, 0.6799, 0.7701], ["S", "4c", 0.2486, 0.81, 0.2277]]}}, "notes_on_the_results": {"notes": ["The strongest bonds, judged by their lengths, form layers, and the shortest contact between those is S–S at 3.69 Å.", "Another structure of this formula, one from our own calculations in space group P312, lies 6 meV per atom above the crystal.", "The relaxed crystal is itself among the listed phases, one from our own calculations.", "No moments survive from a start with parallel spins.", "The band gap is indirect, from the zone-boundary point k = (0, 1, 0) to Γ. The least direct gap lies at Γ. Here k is in the reciprocal axes of the conventional cell."]}, "run_times": {"relaxation_and_ground_state": ["r²SCAN+rVV10 single point (10 atoms, 48 k-points, spin-polarised): 7 s on 4 vCPUs (AMD EPYC).", "r²SCAN+rVV10 relaxation (10 atoms, 48 k-points, 9 steps): 22 s on 4 vCPUs (Intel Xeon 6975P-C).", "r²SCAN+rVV10 relaxation (10 atoms, 180 k-points, 2 steps): 3 s on one H100 GPU.", "r²SCAN+rVV10 single point with band energies, 2 runs (10 atoms, 48 k-points): 14 s (bands at 20 k-points) and 16 s (bands at 118 k-points) on 4 vCPUs (Intel Xeon).", "Together these used 3.9 vCPU-minutes and 3 s of an H100."]}}